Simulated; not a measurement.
{"reaction": "Fe(C2H4)(CO)4 → Fe(C2H4)(CO)3 + CO", "what": "Loss of CO from tetracarbonyl(ethylene)iron as a neutral molecule, in the gas", "ligands": {"C2H4": "ethylene", "CO": "carbonyl"}, "about": "Each species is calculated as one uncharged molecule in vacuum, in its lowest form found, whatever its form in a real solid, liquid or vapour. Molecules are chosen to fill series, and some have never been made.", "series": ["Loss of CO from Fe(CO)4Z (Z neutral) as a neutral molecule, in the gas"], "method": {"program": "The DFT code, in Gaussian basis sets, with all electrons and scalar relativity (X2C).", "structures": "Shapes, conformers and spins were searched with the learned potential OrbMol-v2. The lowest few of each spin were then relaxed in PBE0-D3(BJ), which also gave the harmonic vibrations. That used x2c-TZVPPall on C and H, and the energies' basis on other atoms.", "energies": "Single points on those structures, each with a search for lower electronic states, in x2c-TZVPPall (quadruple zeta from K on) with added diffuse functions, and with no counterpoise correction. Open shells are unrestricted, and so is a singlet where that lowers it. Each species has the spin that is lowest in ωB97M-V, which is the main method. ωB97M(2) is a double hybrid. Its second-order term can fail badly for a partly filled d shell, above all in the first row.", "CCSD(T)": "On restricted Hartree–Fock orbitals, in x2c-TZVPPall, plus MP2's change on going to x2c-QZVPPall with added diffuse functions. Hf to Hg instead have cc-pwCVTZ-PP and cc-pwCVQZ-PP, with core potentials. The valence is correlated, with any shells just under it, and the rest is frozen. It isn't extrapolated to a complete basis.", "thermal_terms": "An ideal gas at 1 bar, of rigid rotors with PBE0-D3(BJ)'s unscaled harmonic vibrations. The entropy of modes under about 100 cm⁻¹ is damped by Grimme's formula. Only one conformer counts, so entropies and free energies of floppy molecules are rough. All the methods share these terms, and the spin–orbit shift.", "charges_and_bond_orders": "Intrinsic charges and spin populations come from the DFT code's own form of intrinsic atomic orbitals, and bond orders are Wiberg–Mayer indices in similar orbitals.", "spin_orbit_coupling": "Only degenerate radicals' first-order lowering is counted, from their PBE0 orbitals, or for a free atom from the DFT code's built-in PBE atom."}, "check_against_measurements": "On 25 measured binding enthalpies of neutral ligands (mostly CO on transition metals, and amines and ethers on group 13), ωB97M-V is off by a mean of 13 kJ/mol (12%), and misses the marks that were set beforehand. Its changes between like molecules are 52% off, and 23 of the 27 clear ones have the right sign. The other methods' mean errors are PBE0-D3(BJ) 14% (a miss), r²SCAN-D4 17% (a miss), ωB97M(2) 27% (a miss), CCSD(T) 9.9% on 18. CCSD(T)'s leaves out 2 cases with a free Cu atom or opposed spins, withheld by a rule made after this check showed that such values can be far off.", "check_of_the_search": "Of 139 random reactions that were searched again, with 2.5 times the effort and other random starts, 0 of 263 species and 2 of 32 saddles came out over 4 kJ/mol lower. The largest fall in a barrier was 41 kJ/mol (13%). The reaction enthalpies moved by a mean of 0.1 kJ/mol (0.04%). That leaves out 1 whose repeat hadn't ended.", "doubts": ["Some of these results are doubtful; see the notes after them."], "products_less_reactants": {"enthalpy_at_298_K_kJ_per_mol": {"ωB97M-V": 127.0, "PBE0-D3(BJ)": 142.6, "r²SCAN-D4": 171.9, "ωB97M(2)": 259.6, "CCSD(T)": 171.1}, "agreement": "The 5 values agree on its sign. They span 133 kJ/mol, or 104% of ωB97M-V's.", "its_parts_kJ_per_mol": {"ωB97M-V electronic energy": 139.5, "spin–orbit shift": 0.0, "PBE0-D3(BJ) zero-point energy": -19.1, "heating to 298 K": 6.5}, "PBE0-D3(BJ)_entropy_at_298_K_J_per_mol_K": 195, "ωB97M-V_Gibbs_energy_at_1_bar_kJ_per_mol": {"298 K": 69, "500 K": 30, "700 K": -9}, "D3(BJ)_dispersion's_part_of_PBE0's_value_kJ_per_mol": 8.6}, "the_broken_bond_in_PBE0-D3(BJ)": {"ligand": "CO", "distances_Å": {"Fe–C": 1.793}, "bond_order": 0.76, "relaxed_force_constant_N_per_m": 275, "ligand's_intrinsic_charge_e": -0.06, "ligand's_Bader_charge_e": -0.12, "electronic_energy_to_part_the_unrelaxed_fragments_kJ_per_mol": 245, "their_relaxation_afterwards_kJ_per_mol": {"the rest": -90, "the ligand": -1}}, "ceilings_on_the_rate": {"method": "A rough ceiling, as no path was searched: the equilibrium constant, times the rate at which the two products would rejoin if every collision of hard spheres 5 Å across did so, and at most kT/h. A barrier to rejoining, a change of spin or the need to line up makes the real rate lower, perhaps by powers of ten. It's the forward rate alone, in the high-pressure limit, so a small molecule at a reactor's pressure can be far slower, and a surface far faster. The rates aren't checked against measurements, and an error of 10 kJ/mol changes one 8-fold at 300 °C. The methods share their entropies, whose error can be tenfold too, and isn't in the spread.", "200 °C": {"log10_of_the_rate_per_s": {"ωB97M-V": 6.0, "PBE0-D3(BJ)": 4.3, "r²SCAN-D4": 1.1, "ωB97M(2)": -8.6, "CCSD(T)": 1.1}, "spread_across_methods_in_powers_of_ten": 14.6, "in_ωB97M-V": {"set_by": "the products' parting", "ΔH_kJ_per_mol": 128, "log10_of_the_prefactor_of_exp(−ΔH/RT)_per_s": 20.1}}, "300 °C": {"log10_of_the_rate_per_s": {"ωB97M-V": 8.4, "PBE0-D3(BJ)": 7.0, "r²SCAN-D4": 4.3, "ωB97M(2)": -3.7, "CCSD(T)": 4.4}, "spread_across_methods_in_powers_of_ten": 12.1, "in_ωB97M-V": {"set_by": "the products' parting", "ΔH_kJ_per_mol": 127, "log10_of_the_prefactor_of_exp(−ΔH/RT)_per_s": 20.0}}, "400 °C": {"log10_of_the_rate_per_s": {"ωB97M-V": 10.1, "PBE0-D3(BJ)": 8.9, "r²SCAN-D4": 6.6, "ωB97M(2)": -0.2, "CCSD(T)": 6.7}, "spread_across_methods_in_powers_of_ten": 10.3, "in_ωB97M-V": {"set_by": "the products' parting", "ΔH_kJ_per_mol": 127, "log10_of_the_prefactor_of_exp(−ΔH/RT)_per_s": 19.9}}}, "species": [{"species": "Fe(C2H4)(CO)4", "name": "tetracarbonyl(ethylene)iron", "formula": "C6H4FeO4", "spin": "singlet", "spins_tried": ["singlet", "triplet"], "starts_relaxed": {"by the learned potential": 29, "by DFT, until clearly higher": 2}, "in_PBE0-D3(BJ)": {"bonds_to_the_centre": [{"ligand": "C2H4", "count": 1, "binds": "by 2 of its 2 possible donor atoms", "distances_Å": {"Fe–C": [2.09, 2.091]}, "sum_of_those_bonds'_orders": 0.81, "ligand's_intrinsic_charge_e": -0.22}, {"ligand": "CO", "count": 2, "distances_Å": {"Fe–C": 1.773}, "bond_order": 0.8, "relaxed_force_constant_N_per_m": 311, "ligand's_intrinsic_charge_e": -0.11}, {"ligand": "CO", "count": 2, "distances_Å": {"Fe–C": 1.793}, "bond_order": 0.76, "relaxed_force_constant_N_per_m": 275, "ligand's_intrinsic_charge_e": -0.06}], "angles_degrees": {"C–Fe–C": [91, 112, 175], "C–Fe–C2H4": [88, 124]}, "centre's_charge_e": {"intrinsic": 0.57, "Bader": 0.74}, "dipole_moment_D": 1.43, "highest_filled_level_eV": -6.96, "orbital_gap_eV": 5.92, "zero_point_energy_kJ_per_mol": 235.8, "entropy_at_298_K_J_per_mol_K": 441, "strongest_harmonic_infrared_bands_[cm⁻¹,km/mol]": [[678, 131], [688, 140], [2099, 1182], [2121, 1832], [2188, 194]], "atoms_Å": "Fe 0.000 0.000 0.000; C -0.613 0.782 1.839; C -1.176 -0.493 1.657; H -1.222 1.669 1.715; H 0.222 0.917 2.515; H -0.777 -1.346 2.192; H -2.221 -0.594 1.393; C -0.142 -1.408 -1.067; O -0.231 -2.313 -1.755; C 1.038 1.264 -0.685; O 1.705 2.074 -1.129; C 1.391 -0.737 0.859; O 2.257 -1.201 1.428; C -1.461 0.747 -0.722; O -2.398 1.222 -1.153"}}, {"species": "Fe(C2H4)(CO)3", "name": "tricarbonyl(ethylene)iron", "formula": "C5H4FeO3", "spin": "triplet", "⟨S²⟩_in_ωB97M-V": 2.05, "spins_tried": ["singlet", "triplet"], "electronic_energies_of_other_low_spins_over_this_one_kJ_per_mol": {"singlet": {"ωB97M-V": 14.4, "PBE0-D3(BJ)": 19.4, "r²SCAN-D4": 7.2, "ωB97M(2)": -50.1}}, "starts_relaxed": {"by the learned potential": 50, "by DFT, until clearly higher": 4}, "in_PBE0-D3(BJ)": {"bonds_to_the_centre": [{"ligand": "C2H4", "count": 1, "binds": "by 2 of its 2 possible donor atoms", "distances_Å": {"Fe–C": [2.107, 2.17]}, "sum_of_those_bonds'_orders": 0.64, "ligand's_intrinsic_charge_e": -0.15}, {"ligand": "CO", "count": 2, "distances_Å": {"Fe–C": 1.838}, "bond_order": 0.79, "relaxed_force_constant_N_per_m": 198, "ligand's_intrinsic_charge_e": -0.18}, {"ligand": "CO", "count": 1, "distances_Å": {"Fe–C": 1.813}, "bond_order": 0.79, "relaxed_force_constant_N_per_m": 236, "ligand's_intrinsic_charge_e": -0.19}], "angles_degrees": {"C–Fe–C": [96, 103], "C–Fe–C2H4": [105, 124, 125]}, "centre's_charge_e": {"intrinsic": 0.7, "Bader": 0.79}, "centre's_intrinsic_spin_population": 1.88, "dipole_moment_D": 2.79, "highest_filled_level_eV": -6.35, "orbital_gap_eV": 3.54, "zero_point_energy_kJ_per_mol": 203.3, "entropy_at_298_K_J_per_mol_K": 438, "strongest_harmonic_infrared_bands_[cm⁻¹,km/mol]": [[309, 35], [448, 44], [1294, 53], [2073, 2434], [2143, 543]], "atoms_Å": "Fe 0.000 0.000 0.000; C -1.550 -0.821 1.167; C -1.561 -1.508 -0.022; H -2.242 -0.004 1.341; H -1.063 -1.236 2.042; H -1.076 -2.471 -0.118; H -2.250 -1.245 -0.816; C -0.135 1.787 -0.411; O -0.213 2.887 -0.694; C 0.418 -0.556 -1.675; O 0.706 -0.882 -2.730; C 1.701 -0.126 0.684; O 2.765 -0.214 1.082"}}, {"species": "CO", "name": "carbon monoxide", "formula": "CO", "smiles": "[C-]#[O+]", "spin": "singlet"}], "notes_on_the_results": {"doubts": ["ωB97M-V's reaction energy is 44 kJ/mol below CCSD(T)'s 184 (both electronic), so the main value is unsure.", "The reaction energy by ωB97M(2) lies 88 kJ/mol outside the range of ωB97M-V, PBE0-D3(BJ) and r²SCAN-D4. Either side may be wrong, as where one determinant describes a species badly.", "The methods disagree on the spin of Fe(C2H4)(CO)3: the singlet is lower in ωB97M(2). Every value is for the triplet.", "CCSD(T) is unsure for Fe(C2H4)(CO)4, whose T1 diagnostic is 0.043."]}, "run_times": ["search over shapes, conformers and spins, with the learned potential OrbMol-v2, 3 runs (2 to 15 atoms): 11 to 130 s each on 4 vCPUs (AMD EPYC, Intel Xeon).", "PBE0-D3(BJ) relaxations and vibrations, in the DFT code, 2 runs (13 to 15 atoms): 555 to 1,523 s each on 8 vCPUs (AMD EPYC).", "single points in four functionals, with PBE0's charges and bond orders, in the DFT code, 3 runs (13 to 15 atoms): 177 to 535 s each on 8 vCPUs (AMD EPYC).", "PBE0-D3(BJ) relaxations and vibrations, in the DFT code (2 atoms): 6 s on 4 vCPUs (AMD EPYC).", "single points in four functionals, with PBE0's charges and bond orders, in the DFT code (2 atoms): 9 s on 4 vCPUs (AMD EPYC).", "CCSD(T) in a triple-zeta basis, and MP2 in a quadruple-zeta one, in the DFT code (15 atoms): 1,079 s on 16 vCPUs (AMD EPYC).", "CCSD(T) in a triple-zeta basis, and MP2 in a quadruple-zeta one, in the DFT code, in which at least one calculation stopped for want of memory (13 atoms): 655 s on 16 vCPUs (AMD EPYC).", "CCSD(T) in a triple-zeta basis, and MP2 in a quadruple-zeta one, in the DFT code (13 atoms): 2,381 s on 32 vCPUs (AMD EPYC).", "CCSD(T) in a triple-zeta basis, and MP2 in a quadruple-zeta one, in the DFT code (2 atoms): 3 s on 4 vCPUs (AMD EPYC).", "PBE0-D3(BJ) single points of the two unrelaxed fragments, in the DFT code (13 atoms): 29 s on 4 vCPUs (AMD EPYC)."]}